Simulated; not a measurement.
{"formula": "Hf3IrCu2Al3", "space_group": "P-62m", "property": "plasma frequency and Fermi velocity", "method": {"name": "r²SCAN", "program": "The DFT code and BoltzTraP2 26.3.1", "known_error": "In our tests on 28 metals, its plasma frequencies missed the measured ones by 13% in the median and were mostly too high, most of all in the magnets Fe and FeSn, at 1.7 and 2.6 times the measured."}, "notes": ["BoltzTraP2 interpolated the bands from 126 irreducible k-points. The sums over the Fermi surface are at 300 K, without spin–orbit coupling. The plasma frequency is Drude's, unscreened. All electrons are taken to have one mean free path λ, which isn't calculated. Correlations that make electrons heavier are left out."], "values": {"plasma_frequency_eV": 3.22, "rms_fermi_velocity_1e5_m_per_s": 3.33, "resistivity_times_mean_free_path_1e-16_ohm_m2": 17.2, "lowest_plasma_frequency_eV": 2.7, "highest_plasma_frequency_eV": 4.06, "resistivity_times_mean_free_path_along_best_axis_1e-16_ohm_m2": 11.8, "resistivity_times_mean_free_path_along_worst_axis_1e-16_ohm_m2": 22.3}, "structure": {"cell": {"a": 6.482, "c": 4.067}, "sites": [["Hf", "3f", 0.4205, 0, 0], ["Ir", "1a", 0, 0, 0], ["Cu", "2d", "1/3", "2/3", 0.5], ["Al", "3g", 0.7529, 0, 0.5]], "relaxed_in": "r²SCAN", "starting_structure": "a calculated one from the Open Quantum Materials Database"}, "ground_state": {"method": "r²SCAN", "program": "dft", "energy_above_hull_meV_per_atom": 0, "magnetic_order": "none"}, "notes_on_the_results": {"notes": ["The plasma frequency is 2.70 eV in the ab plane and 4.06 along c, with a root mean square of 3.22. On their own k-mesh, these sums have 0.59 states per eV and atom at the Fermi level.", "The resistivity times λ is 22.3 × 10⁻¹⁶ Ω m² in the ab plane and 11.8 along c, with a harmonic mean of 17.2."]}, "run_times": {"this_property": ["r²SCAN single point with band energies, 2 runs (9 atoms, 360 k-points): 19 s (bands at 56 k-points) and 21 s (bands at 126 k-points) on 4 vCPUs (AMD EPYC).", "r²SCAN single point with band energies (9 atoms, 360 k-points, bands at 320 k-points): 19 s on 16 vCPUs (AMD EPYC).", "BoltzTraP2, band interpolation and Boltzmann transport, 2 runs (9 atoms, 6 bands): 3 s (56 irreducible k-points) and 4 s (126 irreducible k-points) on 4 vCPUs (AMD EPYC).", "Together these used 8.2 vCPU-minutes."]}}